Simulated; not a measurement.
{"fragment": "WCl4", "formula": "WCl4", "covered_by": "Si*, 18 in the cell, or 14.5 a nm²", "face": "tetragonal WSi₂(112)", "about": "Part of a network of reactions for the thermal atomic layer deposition of WSi2 on itself. The slab was cut from the crystal at rev-vdW-DF2's lattice (a = 3.226, c = 7.858 Å), and is 8.4 Å thick, with its lowest 57% of atoms held and Si outermost. In rev-vdW-DF2 it had the lowest surface energy of 19 endings of 9 low-index faces that aren't polar, each in its smallest cell, at chemical potentials midway between those of the film's equilibria with its two neighbouring solids. In rev-vdW-DF2's tests of this slab with Cl, CO and an adatom, a finer k-mesh than the energies' moved an energy of adsorption by up to 0.005 eV (0.3%), a wider cell (where the site was the same) by 0.04 eV (2.4%), and more held layers by 0.09 eV (5.5%), where the percentages are of those energies' mean size. Its outer atoms shift off their symmetric places, in patterns that lie within 0.02 eV a cell of one another. The film is taken to be this form of the crystal, though it may grow in another, or be amorphous.", "method": "Plane-wave PAW DFT in our DFT code. rev-vdW-DF2 made the structures and vibrations, from starts that learned potentials proposed, and r²SCAN+rVV10, optB88-vdW and RPBE are single points on those structures. optB88-vdW is close kin to rev-vdW-DF2, so their agreement shows little. RPBE has no dispersion, so it binds large fragments too weakly, to the slab and to each other. A star marks what is adsorbed. Energies are electronic, with no zero-point energy unless they say so. PET-MAD ran with D3 dispersion. The slab is W24Si60, with its lowest 48 atoms held, in a cell of 1.24 nm² by 27.5 Å, with a dipole correction. Its k-mesh is 2×2 shifted for structures and 3×3 for energies, which are extrapolated from a Gaussian smearing of 0.2 eV. Each energy had a search for lower electronic states. rev-vdW-DF2's also tested for a magnet, and the other methods have spin only where it found one. In a bond or a structure the slab's atoms are marked (s) and the layer's (l), and z is from the slab's highest atom under the layer alone. Atoms count as bonded within 1.22 times the sum of their covalent radii plus 0.1 Å, and hollows of different stacking aren't told apart. Wavenumbers are with the slab held still, so by the reduced mass the stretch of a bond to one of its atoms is too low, by up to about half where that atom is much the lighter. The layer is held still too, so the stretch of a heavy atom's bond to one of its light atoms can be several times too low. The layer serves as the surface. Its atoms stay near their places in the lowest arrangement found in which all touch the slab, and none of the slab's moves by over about 1.8 Å. Each energy is taken against that layer alone. Whatever the equation names is added to the whole layer. Whether such a layer would form, or last at a process's temperature, isn't tested here.", "the_layer_alone_in_rev-vdW-DF2": {"copies_by_their_bonds": {"Si to 1 Si": 7, "Si to 2 Si and 1 W": 6, "Si to 2 Si": 2, "Si to 1 Si and 1 W": 1, "Si to 3 Si and 1 W": 1, "Si to 3 Si": 1}, "contacts_of_bonding_length_between_copies": {"Si–Si": 27}, "it_rebuilds_the_face": "It moves atoms of the slab by up to about 1.4 Å."}, "known_errors": ["Against 9 binding energies of H, O and small molecules on Ru, Rh and Ir, derived from measurements, the mean absolute error was 0.33 eV (29% of the mean size) in rev-vdW-DF2, 0.49 (43%) in r²SCAN+rVV10, 0.33 (29%) in optB88-vdW and 0.29 (25%) in RPBE. In rev-vdW-DF2, all of them were too strong. RPBE's error is mostly that of NH₃ and two alkanes, which it binds too weakly or not at all. In rev-vdW-DF2, 7 differences between them of over 0.2 eV (0.61 on average) were 25% off, and 100% had the right sign. So rev-vdW-DF2 missed our pass mark (0.2 eV and 25%, with differences under 50% off and 85% right in sign). Trends between faces are barely tested. No measured case had a halogen, a precursor or a large ligand, or was on Mo or a compound.", "In all 26 whole reactions that were checked against tabulated enthalpies (of metal halides, carbonyls and RuO₄), all four methods put the way from the gaseous precursor to the film too far uphill, by a mean 1.6 to 1.9 eV a molecule (47% to 57% of the mean size). Their spread doesn't show this error, and how it's shared among the steps is unknown.", "That check is of clean faces. Among spectators only two values were checked, water's binding among O on Ru and CO's barrier to burning among O on Rh (with 0.44 of a layer, against the measured 0.5), and the mean absolute error was 0.18 eV (20% of the mean size) in rev-vdW-DF2, 0.33 (37%) in r²SCAN+rVV10, 0.18 (21%) in optB88-vdW and 0.27 (30%) in RPBE. These are too few for a pass.", "A lower arrangement may exist. A fragment that is no step's reactant has seldom had such a start.", "Of 161 random states and tops on covered faces, a search twice as long from another seed found one lower by over 0.1 eV for 29 (18%), by 1.12 eV at most, and only a higher one for 25. It found one for 1 of the 2 that had none.", "In 14 random cases with no spin in the narrower cells, VASP's r²SCAN+rVV10 gave the saddles' heights over their two ends within 0.008 eV of this program's on average (1.0% of their mean size), and 0.04 eV at worst."], "search": "The learned potential PET-MAD relaxed 112 starts, and then 96 changes to the lowest. Another learned potential relaxed the lowest again, with more starts. DFT relaxed 5 of the proposed structures.", "reaction": "WCl4(g) → WCl4*", "its_energy_eV": {"covered": {"rev-vdW-DF2": -2.99, "r²SCAN+rVV10": -3.02, "optB88-vdW": -3.14, "RPBE": -1.57, "range": "1.57 eV, 59% of their mean size (0.15 eV without RPBE)", "signs": "agree"}}, "in_rev-vdW-DF2": {"bonded": "W to 3 Si; Cl to 1 Si (×2)", "bonds_to_the_slab_Å": {"W1–Si(l)": [2.46, 2.54, 2.57], "Cl2–Si(l)": [2.31], "Cl5–Si(l)": [2.25]}, "own_bonds_Å": {"W1–Cl2": 2.52, "W1–Cl3": 2.36, "W1–Cl4": 2.33, "W1–Cl5": 2.52}, "bader_charge_e": -1.14, "bader_charges_e": {"W1": 1.11, "Cl2": -0.6, "Cl3": -0.52, "Cl4": -0.5, "Cl5": -0.62}, "work_function_eV": {"the_layer_alone": 4.77, "with_it": 5.05}, "moment_of_the_cell_μB": 0.78, "structure_Å": "W1 0.00 0.00 4.04; Cl2 2.43 -0.41 4.54; Cl3 -0.25 -2.28 4.61; Cl4 -2.16 0.26 4.89; Cl5 0.10 2.47 4.53; Si(l) -1.30 -0.25 1.97; Si(l) 0.86 1.86 2.50; Si(l) 1.65 -1.18 2.51"}, "notes": ["On the clean face it relaxed to WCl2* + 2 Cl*."], "doubts": ["Some of these results are doubtful; see the notes after them."], "notes_on_the_results": {"doubts": ["WCl4* moves an atom of the slab or the layer by 1.5 Å, so it doesn't simply lie on the face as that was cut.", "In rev-vdW-DF2 1 of 5 starts of WCl4* didn't stay as they were. The lowest of those moved an atom of the surface by 1.6 Å, 0.07 eV above the given state."]}, "run_times": ["a search for a fragment's layers with the learned potential PET-MAD (113 atoms): 3,032 s on 16 vCPUs (AMD EPYC).", "anneals by molecular dynamics, and relaxations with a learned potential, and not DFT (102 atoms): 103 s on one shared H100.", "relaxations with a learned potential, and not DFT, 2 runs (102 to 107 atoms): 2 to 20 s each on one shared H100.", "rev-vdW-DF2 relaxation of a slab in our DFT code, 10 runs (102 to 107 atoms): 54 to 472 s each on 16 vCPUs (AMD EPYC, Intel Xeon).", "rev-vdW-DF2 single point on a slab in our DFT code, with a search for lower electronic states, 3 runs (102 atoms): 28 to 286 s each on 16 vCPUs (AMD EPYC).", "a search for a fragment's poses with the learned potential PET-MAD (107 atoms): 1,134 s on 16 vCPUs (AMD EPYC).", "r²SCAN+rVV10 single point on a slab in our DFT code, with a search for lower electronic states (102 atoms): 154 s on 16 vCPUs (AMD EPYC).", "optB88-vdW single point on a slab in our DFT code, with a search for lower electronic states (102 atoms): 45 s on 16 vCPUs (AMD EPYC).", "RPBE single point on a slab in our DFT code, with a search for lower electronic states (102 atoms): 51 s on 16 vCPUs (AMD EPYC).", "rev-vdW-DF2 single point on a slab in our DFT code, with a search for lower electronic states (107 atoms): 126 s on 32 vCPUs (AMD EPYC).", "rev-vdW-DF2 force constants of an adsorbate by finite differences in our DFT code (107 atoms): 1,025 s on 16 vCPUs (AMD EPYC).", "r²SCAN+rVV10 single point on a slab in our DFT code, with a search for lower electronic states (107 atoms): 378 s on 32 vCPUs (Intel Xeon).", "optB88-vdW single point on a slab in our DFT code, with a search for lower electronic states (107 atoms): 153 s on 32 vCPUs (AMD EPYC).", "RPBE single point on a slab in our DFT code, with a search for lower electronic states (107 atoms): 90 s on 32 vCPUs (AMD EPYC)."]}